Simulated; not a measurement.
{"step": "SiHCl3* → SiCl3* + H*", "covered_by": "Cl*, 7 in the cell, or 7.2 a nm²", "face": "CsCl-type RuSi(110)", "about": "Part of a network of reactions for the thermal atomic layer deposition of RuSi on itself. The slab was cut from the crystal at rev-vdW-DF2's lattice (a = 2.931 Å), and is 6.3 Å thick, with its lowest 50% of atoms held and Ru and Si outermost. In rev-vdW-DF2 it had the lowest surface energy of 8 endings of 5 low-index faces that aren't polar, each in its smallest cell, at chemical potentials midway between those of the film's equilibria with its two neighbouring solids. In rev-vdW-DF2's tests of this slab with Cl, CO and an adatom, a finer k-mesh than the energies' moved an energy of adsorption by up to 0.03 eV (1.5%), a wider cell (where the site was the same) by 0.02 eV (1.1%), and more held layers by 0.04 eV (2.2%), where the percentages are of those energies' mean size. The film is taken to be this form of the crystal, though it may grow in another, or be amorphous.", "method": "Plane-wave PAW DFT in our DFT code. rev-vdW-DF2 made the structures and vibrations, from starts that learned potentials proposed, and r²SCAN+rVV10, optB88-vdW and RPBE are single points on those structures. optB88-vdW is close kin to rev-vdW-DF2, so their agreement shows little. RPBE has no dispersion, so it binds large fragments too weakly, to the slab and to each other. A star marks what is adsorbed. Energies are electronic, with no zero-point energy unless they say so. PET-MAD ran with D3 dispersion. The slab is Ru32Si32, with its lowest 32 atoms held, in a cell of 0.97 nm² by 25 Å, with a dipole correction. Its k-mesh is 2×2 shifted for structures and 3×3 for energies, which are extrapolated from a Gaussian smearing of 0.2 eV. Each energy had a search for lower electronic states. rev-vdW-DF2's also tested for a magnet, and the other methods have spin only where it found one. In a bond or a structure the slab's atoms are marked (s) and the layer's (l), and z is from the slab's highest atom under the layer alone. Atoms count as bonded within 1.22 times the sum of their covalent radii plus 0.1 Å, and hollows of different stacking aren't told apart. Wavenumbers are with the slab held still, so by the reduced mass the stretch of a bond to one of its atoms is too low, by up to about half where that atom is much the lighter. The layer is held still too, so the stretch of a heavy atom's bond to one of its light atoms can be several times too low. The layer's copies are spectators, and whatever the equation names is added to them. Every structure has that same count, which stay whole on the slab but are arranged anew, and its energy is taken against the layer alone, as its own search arranged it, which needn't be the lowest way. What is added can squeeze the spectators into the rest of a small cell, which can cost more than on a wide face at this coverage. Only a metal atom that is added, bare or in a complex, may bond to spectators, and not if one of its ligands is their like. Any other bond to one counts as another species, and so as another step. Whether such a layer would form, or last at a process's temperature, isn't tested here. Each reactant and product is at its lowest found, in a cell of its own with the whole layer. But SiHCl3* was sought by landing the free molecule, so a lower form may lie behind a barrier. A path may pass through such a form, and the values still count from the given one.", "the_layer_alone_in_rev-vdW-DF2": {"copies_by_their_bonds": {"Cl to 1 Ru and 1 Si": 4, "Cl to 1 Ru": 1, "Cl to 2 Ru and 1 Si": 1, "Cl to 1 Si": 1}}, "search": "The learned potential PET-MAD began 18 scans and 40 guesses with the bonds half made, tried tops in 128 further arrangements of the spectators, and refined the lowest. DFT tried 2 of its lowest paths, and a lower one may exist. Moves between sites, of the spectators too, are taken to be faster than the step.", "known_errors": ["Against 15 barriers of small molecules on Ru, Rh, Ir and NiAl, derived from measurements (three are those of functionals that match molecular beams, one of them RPBE), the mean absolute error was 0.41 eV (46% of the mean size) in rev-vdW-DF2, 0.50 (55%) in r²SCAN+rVV10, 0.35 (39%) in optB88-vdW and 0.16 (18%) in RPBE. On average rev-vdW-DF2 put the 7 from the gas 0.56 eV (77%) too low, the 5 splittings on the surface 0.29 eV (31%) too low and the 3 recombinations 0.28 eV (22%) too high. In rev-vdW-DF2, 29 differences between them of over 0.2 eV (0.87 on average) were 58% off, and 86% had the right sign. So rev-vdW-DF2 missed our pass mark (0.2 eV and 25%, with differences under 50% off and 85% right in sign). RPBE met it. Trends between faces are barely tested. No measured case had a halogen, a precursor or a large ligand, or was on Mo or a silicide.", "That check is of clean faces. Among spectators only two values were checked, water's binding among O on Ru and CO's barrier to burning among O on Rh (with 0.44 of a layer, against the measured 0.5), and the mean absolute error was 0.18 eV (20% of the mean size) in rev-vdW-DF2, 0.33 (37%) in r²SCAN+rVV10, 0.18 (21%) in optB88-vdW and 0.27 (30%) in RPBE. These are too few for a pass.", "A lower arrangement may exist. A fragment that is no step's reactant has seldom had such a start.", "Of 161 random states and tops on covered faces, a search twice as long from another seed found one lower by over 0.1 eV for 29 (18%), by 1.12 eV at most, and only a higher one for 25. It found one for 1 of the 2 that had none.", "In 14 random cases with no spin in the narrower cells, VASP's r²SCAN+rVV10 gave the saddles' heights over their two ends within 0.008 eV of this program's on average (1.0% of their mean size), and 0.04 eV at worst."], "outcome": "The top is a saddle that was converged on DFT's forces, with a negative curvature along its mode. DFT relaxations from its two sides gave the structures before and after it. Those could stop at 0.05 eV/Å, so either may be a shelf and no true minimum. It's the highest point of a path of several stages, not all of which DFT followed. The Si–H distance is already 1.93 Å in the minimum before this saddle, which is past what counts as a bond. DFT also followed that first stretch, and its top lies 0.49 eV lower in rev-vdW-DF2.", "top_above_the_reactants_eV": {"covered": {"r²SCAN+rVV10": 1.04, "optB88-vdW": 1.24, "RPBE": 2.12}}, "top_above_the_free_molecule_eV": {"covered": {"r²SCAN+rVV10": 0.63, "optB88-vdW": 0.72, "RPBE": 2.37, "signs": "agree"}}, "rates": {"about": "By transition-state theory, at kT/h over the highest in free energy of the top and the two sides, with no tunnelling, diffusion or count of equivalent paths. Where two fragments meet, a constant is per site, and is to be multiplied by both coverages. The adsorbate's atoms vibrate harmonically on a rigid slab, with imaginary modes and those under 50 cm⁻¹ raised to that, which understates the entropy of what is loosely bound. They leave out the layer's own vibrations and the entropy of its arrangements. The products apart have no energy here, so no rise to them is counted.", "°C": [200, 300, 400], "forward": {"rev-vdW-DF2_zero_point_change_to_the_top_eV": -0.08, "rev-vdW-DF2_prefactor_over_the_top_at_300_°C_per_s": "3.5e+11", "log10_rate_constant_per_s": {"rev-vdW-DF2": [1.9, 3.6, 4.8], "r²SCAN+rVV10": [1.2, 3.0, 4.3], "optB88-vdW": [-0.9, 1.3, 2.9], "RPBE": [-10.3, -6.5, -3.7], "range": [12.2, 10.1, 8.5], "range_without_RPBE": [2.8, 2.3, 1.9]}}, "from_the_gas": {"about": "Of an ideal gas that is trapped at every collision, and then either leaves or takes this step, on 15 sites a nm². It assumes a free way to where the path begins, which may be a ready hole in the layer, so the real chance may be orders of magnitude lower.", "collisions_per_site_and_s_at_10_Pa": [6900.0, 6300.0, 5800.0], "log10_chance_per_collision_if_the_way_in_is_free": {"rev-vdW-DF2": [-10.6, -9.4, -8.5], "r²SCAN+rVV10": [-11.0, -9.7, -8.7], "optB88-vdW": [-11.9, -10.5, -9.4], "RPBE": [-29.5, -25.0, -21.8], "range": [18.9, 15.6, 13.3], "range_without_RPBE": [1.3, 1.1, 0.9]}}}, "in_rev-vdW-DF2": {"apart": {"SiHCl3*": "it lies clear of the slab", "H*": "H to 1 Ru and 1 Si"}, "along_the_path": {"before": {"eV_against_the_top_on_the_structures_mesh": -0.61, "parting_Si2–H3_Å": 1.93, "bonded": "Si to 1 Ru; H to 1 Ru"}, "top": {"eV_against_the_top_on_the_structures_mesh": 0.0, "parting_Si2–H3_Å": 2.13, "bonded": "Si to 1 Ru; H to 1 Ru"}, "after": {"eV_against_the_top_on_the_structures_mesh": -0.02, "parting_Si2–H3_Å": 2.39, "bonded": "Si to 1 Ru; H to 2 Ru"}}, "at_the_top": {"bonds_to_the_slab_Å": {"Si2–Ru(s)": [2.48], "H3–Ru(s)": [1.64]}, "own_bonds_Å": {"Cl1–Si2": 2.07, "Si2–Cl4": 2.09, "Si2–Cl5": 2.1}, "bader_charge_e": -0.14, "bader_charges_e": {"Cl1": -0.7, "Si2": 2.1, "H3": -0.13, "Cl4": -0.7, "Cl5": -0.71}, "work_function_eV": {"the_layer_alone": 5.92, "with_it": 6.04}, "wavenumbers_cm-1": "209i 50 74 93 120 126 129 188 200 265 438 461 500 525 1832", "to_the_nearest_spectators_Å": ["Cl1–Cl(l) 3.02", "Cl4–Cl(l) 3.26", "Cl5–Cl(l) 3.39"], "structure_Å": "Cl1 0.00 0.00 3.24; Si2 1.69 0.27 2.08; H3 1.89 1.90 0.73; Cl4 2.59 1.81 3.17; Cl5 2.84 -1.41 2.58; Ru(s) 1.54 0.71 -0.35; Cl(l) -2.17 -0.68 1.27; Cl(l) 5.13 0.75 1.43; Cl(l) 0.39 -3.70 2.05"}}, "notes": ["SiHCl3* is bound differently on the clean face (Cl to 1 Ru (×2)), so the two faces' values are of unlike states.", "The clean face's top is no saddle.", "Where a top lies below the reactants or the products, the barrier is only the rise to the higher of those.", "In RPBE the reactant lies above the free molecule at this structure, so barriers and rates from that state mean little there."], "doubts": ["Some of these results are doubtful; see the notes after them."], "notes_on_the_results": {"doubts": ["In rev-vdW-DF2 2 of 5 starts of SiHCl3* on the clean face didn't stay as they were. The lowest of those became SiCl3* + H*, 0.90 eV below the given state, which may be short-lived.", "On PET-MAD 36 of 112 starts of SiHCl3* on the clean face broke up, so it may split as it lands. Its state is only the lowest that stayed whole."]}, "run_times": ["a search for a fragment's layers with the learned potential PET-MAD (80 atoms): 1,948 s on 16 vCPUs (AMD EPYC).", "anneals by molecular dynamics, and relaxations with a learned potential, and not DFT (71 atoms): 162 s on one shared H100.", "relaxations with a learned potential, and not DFT (71 atoms): 2 s on one shared H100.", "rev-vdW-DF2 relaxation of a slab in our DFT code, 5 runs (71 atoms): 51 to 192 s each on 16 vCPUs (AMD EPYC, Intel Xeon).", "rev-vdW-DF2 single point on a slab in our DFT code, with a search for lower electronic states, 4 runs (71 to 76 atoms): 20 to 295 s each on 16 vCPUs (AMD EPYC, Intel Xeon).", "a search for a fragment's poses with the learned potential PET-MAD (69 atoms): 406 s on 16 vCPUs (AMD EPYC).", "a search for a step's saddles with the learned potential PET-MAD, 2 runs (69 to 76 atoms): 1,324 to 2,326 s each on 16 vCPUs (AMD EPYC, Intel Xeon).", "a search for a fragment's poses among spectators with the learned potential PET-MAD (76 atoms): 508 s on 16 vCPUs (Intel Xeon).", "rev-vdW-DF2 search for a saddle and its ends in our DFT code, with the learned potential PET-MAD choosing the steps, 2 runs (76 atoms): 524 to 1,037 s each on 16 vCPUs (AMD EPYC, Intel Xeon).", "r²SCAN+rVV10 single point on a slab in our DFT code, with a search for lower electronic states, 2 runs (71 to 76 atoms): 83 to 100 s each on 16 vCPUs (AMD EPYC).", "optB88-vdW single point on a slab in our DFT code, with a search for lower electronic states, 2 runs (71 to 76 atoms): 26 to 33 s each on 16 vCPUs (AMD EPYC).", "RPBE single point on a slab in our DFT code, with a search for lower electronic states, 2 runs (71 to 76 atoms): 23 to 36 s each on 16 vCPUs (AMD EPYC, Intel Xeon).", "rev-vdW-DF2 force constants of an adsorbate by finite differences in our DFT code (76 atoms): 260 s on 16 vCPUs (AMD EPYC)."]}